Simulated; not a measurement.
{"material": "amorphous As₂₈S₅₁Se₂₁", "family": "infrared chalcogenide glasses", "design": {"base": "S", "second": "Se", "second_percent": 21, "third": "As", "third_percent": 28, "fourth": null, "fourth_percent": 0}, "nominal_atomic_percent": {"As": 28.0, "S": 51.0, "Se": 21.0}, "method": "One cell of this glass, which learned potentials quenched from the melt and DFT then relaxed. One cell's values scatter about the glass's. The melts were cooled under a load, which was chosen to bring six trial glasses near their measured densities. So fast a quench leaves more disorder than a real glass has, and the composition may really crystallise or unmix. VASP then calculated the cells in r²SCAN+rVV10 at one k-point, without spin. A cell counts as relaxed if no force is over 0.15 eV/Å. A learned potential proposes how the ions follow a strain or a field, and directions in which it slides are pinned. That can leave one cell's modulus a fifth too high. The moduli are Voigt's averages, an upper bound. Neighbours are counted within 0.4 Å of the sum of their covalent radii but not across four-membered rings, and their means are over the atoms. The mean bond length averages each kind of bond's median. The formation energy is from the elements' crystals and molecules, whose runs had their own cutoff and k-meshes, with no correction. The electrons' responses are plain r²SCAN's. The spectrum is of independent electrons on a finer mesh, with the empty bands raised by HSE06's shift. Tauc's line is fitted where α is 100,000 to 400,000 per cm. The index is at 1550 nm, from that spectrum alone. The index leaves out the defects' absorption, below the Tauc gap or under 0.25 eV in r²SCAN. A nearly gapless cell's index can be a fifth from the others'.", "check_against_measurements": {"summary": "Against measurements on chalcogenide films and glasses, this method's mean error, and its root-mean-square error in a change, were: density 3% low and 4% (32 cases, and 1 with no value); Young's modulus 14% low and 20% (32 cases); index 7% high and 11% (18 cases); dielectric constant κ 4% high and 24% (8 cases, and 2 with no value); Tauc gap 22% low and 29% (27 cases). Over amorphous materials of all sorts, they were 1% high and 2% for 50 bond lengths, and 1% high and 13% for 53 coordination numbers. Between like materials the Tauc gap did no better than predicting no change. There were too few cases to judge dielectric constant κ. No formation energy or thermal conductivity was compared.", "properties": {"density": {"bar": "met", "least_change_taken_as_resolved": "10%"}, "Young's modulus": {"bar": "missed, with an error in a change of 20%, against a bar of 13% and 44% for predicting no change", "least_change_taken_as_resolved": "22%"}, "refractive index": {"bar": "missed, with an error in a change of 11%, against a bar of 3.5% and 22% for predicting no change", "least_change_taken_as_resolved": "13%"}, "mean bond length": {"bar": "missed, with an error in a change of 2.7% among films, against a bar of 2% and 22% for predicting no change", "least_change_taken_as_resolved": "4%"}, "mean coordination number": {"bar": "missed, with an error in a change of 13% (15% among films), against a bar of 10% and 69% for predicting no change", "least_change_taken_as_resolved": "17%"}}, "failed": {"Tauc gap, between like materials": "an error in a change of 29%, against a bar of 9% and 24% for predicting no change"}}, "atoms_in_the_cell": {"As": 28, "S": 51, "Se": 21}, "density_g_per_cm3": 3.258, "youngs_modulus_gpa": 13.902, "mean_coordination": 2.28, "mean_bond_length_angstrom": 2.277, "formation_energy_ev_per_atom": -0.014, "static_dielectric_constant": 7.716, "refractive_index": 2.444, "tauc_gap_ev": 2.069, "bulk_modulus_gpa": 11.08, "shear_modulus_gpa": 5.385, "electronic_dielectric_constant": 5.881, "hse06_gap_between_levels_at_gamma_ev": 2.118, "failures": [], "structure_from_the_learned_potential": {"cubic_cell_side_angstrom": 13.942, "positions_angstrom": {"As": [[4.054, 4.651, 4.543], [11.75, 4.238, 1.39], [6.551, 7.077, 2.836], [1.424, 4.615, 1.648], [3.531, 9.719, 2.416], [10.913, 12.74, 11.558], [5.851, 4.335, 9.886], [4.283, 2.721, 0.805], [13.183, 3.818, 12.14], [3.612, 1.921, 11.316], [1.421, 6.766, 5.776], [7.145, 11.586, 8.49], [1.017, 10.896, 8.041], [9.519, 10.748, 1.744], [11.808, 9.119, 7.438], [0.058, 12.221, 4.156], [11.268, 6.292, 4.497], [5.65, 13.691, 12.723], [4.051, 10.723, 12.261], [2.705, 8.555, 9.779], [6.75, 11.867, 3.322], [12.203, 0.87, 4.132], [8.517, 5.194, 7.812], [7.031, 8.073, 9.298], [0.288, 8.943, 3.044], [2.778, 0.116, 7.847], [3.764, 13.492, 2.378], [13.573, 1.76, 8.766]], "S": [[10.42, 1.319, 1.337], [9.098, 10.953, 9.435], [10.189, 9.082, 0.329], [13.385, 5.587, 3.838], [6.237, 5.199, 7.8], [4.242, 10.169, 10.02], [8.822, 4.12, 9.841], [0.59, 10.927, 11.935], [10.85, 0.998, 10.943], [13.072, 10.902, 2.551], [12.18, 12.803, 13.475], [11.542, 2.027, 7.724], [3.099, 6.642, 4.191], [7.36, 10.249, 1.771], [3.578, 7.91, 7.775], [8.635, 4.131, 4.466], [0.119, 12.869, 12.806], [13.649, 9.987, 6.386], [12.198, 12.954, 5.386], [2.095, 9.75, 4.179], [0.034, 4.015, 8.98], [5.326, 2.736, 12.592], [2.749, 4.074, 13.833], [5.76, 4.946, 3.016], [0.368, 4.774, 5.477], [4.903, 10.964, 4.097], [1.526, 13.305, 9.825], [8.455, 9.357, 5.031], [6.136, 11.526, 12.355], [10.549, 13.871, 2.805], [12.404, 4.58, 10.157], [0.065, 0.218, 2.942], [13.699, 3.071, 1.303], [6.589, 9.579, 7.626], [4.74, 0.077, 10.635], [13.34, 9.53, 12.666], [3.419, 7.287, 12.786], [4.102, 1.04, 5.758], [9.014, 7.262, 8.573], [7.286, 0.536, 6.728], [8.277, 2.279, 3.664], [7.39, 2.672, 9.645], [8.521, 2.227, 1.651], [5.976, 13.488, 1.865], [3.038, 0.824, 0.602], [2.349, 12.126, 6.682], [10.63, 4.173, 5.077], [9.084, 12.666, 12.934], [5.563, 13.649, 5.794], [3.71, 6.761, 10.834], [2.555, 6.122, 7.631]], "Se": [[11.629, 9.109, 11.222], [2.769, 11.646, 1.181], [0.091, 5.946, 13.102], [10.294, 9.809, 3.939], [8.305, 6.127, 1.429], [12.425, 6.498, 0.75], [11.907, 6.769, 6.793], [1.495, 8.571, 1.062], [10.374, 0.523, 8.807], [7.934, 0.542, 12.372], [5.008, 8.732, 13.289], [3.828, 3.203, 9.274], [7.822, 7.245, 4.944], [8.371, 12.58, 6.615], [11.007, 3.772, 13.077], [2.654, 3.129, 3.246], [8.169, 9.557, 10.853], [1.112, 1.621, 6.905], [13.561, 12.655, 8.947], [8.516, 7.781, 13.734], [12.922, 8.277, 9.424]]}}, "structure_relaxed_by_dft": {"cubic_cell_side_angstrom": 14.006, "positions_angstrom": {"As": [[4.08, 4.736, 4.551], [11.929, 4.4, 1.307], [6.614, 7.161, 3.054], [1.554, 4.732, 1.53], [3.232, 9.782, 2.5], [10.937, 12.857, 11.643], [5.943, 4.204, 9.844], [4.326, 2.74, 0.676], [13.301, 3.88, 12.077], [3.647, 1.872, 11.227], [1.407, 6.741, 5.894], [7.307, 11.407, 8.557], [0.894, 10.682, 7.977], [9.669, 10.952, 2.037], [11.724, 8.987, 7.498], [0.107, 12.393, 4.077], [11.371, 6.301, 4.555], [5.593, 13.683, 12.636], [4.074, 10.747, 12.31], [2.744, 8.414, 9.97], [7.142, 12.752, 3.178], [12.433, 1.065, 4.109], [8.556, 5.12, 7.744], [7.177, 7.905, 9.464], [0.071, 9.023, 3.253], [2.647, 13.872, 7.933], [3.717, 13.721, 2.377], [13.551, 1.661, 8.667]], "S": [[10.511, 1.383, 1.333], [9.261, 10.803, 9.468], [10.099, 9.365, 0.436], [13.469, 5.566, 3.839], [6.299, 5.177, 7.768], [4.409, 9.932, 10.193], [8.848, 3.89, 9.707], [0.668, 11.035, 12.202], [10.727, 0.986, 10.939], [13.063, 10.968, 2.603], [12.244, 13.018, 13.546], [11.501, 1.91, 7.685], [3.102, 6.739, 4.319], [7.436, 10.76, 2.093], [3.615, 7.77, 7.964], [8.674, 4.245, 4.314], [0.072, 13.095, 12.787], [13.37, 10.133, 6.363], [12.382, 13.19, 5.352], [1.898, 9.779, 4.369], [13.952, 3.907, 8.872], [5.341, 2.658, 12.549], [2.844, 4.152, 13.766], [5.731, 5.078, 2.976], [0.401, 4.742, 5.453], [5.493, 11.937, 4.522], [1.527, 13.251, 9.812], [8.466, 9.298, 5.191], [6.182, 11.517, 12.371], [10.748, 0.094, 2.87], [12.416, 4.496, 10.084], [0.142, 0.29, 2.838], [13.862, 3.214, 1.168], [6.648, 9.36, 7.799], [4.831, 0.062, 10.486], [13.359, 9.7, 12.774], [3.147, 7.47, 12.946], [4.552, 1.174, 5.398], [9.146, 7.107, 8.708], [7.415, 0.103, 6.42], [8.302, 2.358, 3.622], [7.386, 2.491, 9.492], [8.564, 2.201, 1.63], [5.882, 13.81, 1.631], [2.962, 0.91, 0.583], [2.292, 12.006, 6.711], [10.648, 4.189, 5.015], [9.071, 12.699, 13.026], [5.352, 13.531, 6.009], [3.628, 6.651, 11.141], [2.507, 6.043, 7.749]], "Se": [[11.73, 9.193, 11.257], [2.609, 11.829, 1.345], [0.165, 6.058, 12.992], [10.333, 9.769, 4.142], [8.313, 6.352, 1.496], [12.558, 6.65, 0.562], [12.044, 6.65, 6.855], [1.497, 8.6, 1.322], [10.361, 0.39, 8.796], [7.888, 0.507, 12.6], [4.814, 8.804, 13.563], [3.826, 3.237, 9.241], [7.919, 7.147, 5.133], [8.468, 12.222, 6.54], [11.155, 3.84, 13.087], [2.715, 3.265, 3.171], [8.336, 9.466, 10.945], [1.142, 1.508, 6.894], [13.642, 12.482, 8.985], [8.304, 8.168, 0.028], [12.937, 8.218, 9.468]]}}, "run_times": ["melt and quench on a learned NEP in LAMMPS, and an anneal on PET-MAD-S 1.6, 6 runs (100 atoms): 745 to 1,797 s each on 4 vCPUs (AMD EPYC, Intel Xeon).", "r²SCAN+rVV10 relaxation in VASP, 6 runs (100 atoms): 344 to 1,514 s each on 16 vCPUs (AMD EPYC, Intel Xeon).", "r²SCAN response to a field in VASP, 4 runs (100 atoms): 1,108 to 1,727 s each on 16 vCPUs (AMD EPYC, Intel Xeon).", "r²SCAN+rVV10 force constants in VASP, 4 runs (100 atoms): 420 to 669 s each on 16 vCPUs (AMD EPYC, Intel Xeon).", "r²SCAN+rVV10 elastic constants in VASP, 6 runs (100 atoms): 699 to 1,729 s each on 16 vCPUs (AMD EPYC, Intel Xeon).", "HSE06 levels in VASP, 4 runs (100 atoms): 163 to 240 s each on 16 vCPUs (AMD EPYC, Intel Xeon).", "r²SCAN optical spectrum in VASP, 4 runs (100 atoms): 508 to 1,405 s each on 16 vCPUs (AMD EPYC, Intel Xeon)."]}